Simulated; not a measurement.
{"film": "amorphous In–Ti oxide (In:Ti = 5:1)", "defect": "an oxygen vacancy", "series": "Oxygen vacancies in amorphous In–Ti oxide (In:Ti = 5:1), from site to site", "method": "Plane-wave PAW DFT in our DFT code, at the one k-point (¼, ¼, ¼) and at the film's own fixed lattice. r²SCAN found the structures, with the middle of a smooth cutoff at 330 eV in the searches and then at 540 eV. HSE06, DD-PBE0 and HISS are single points at those structures, at 510 eV. DD-PBE0 has 1/ε∞ = 0.24 of exact exchange, by the film's calculated ε∞, and HISS is a double range-separated hybrid. An even number of electrons was relaxed without spin, and then tested for a lower magnetic state in r²SCAN, but in the hybrids' single points only at saddles with a narrow gap, and where Ti has about a fifth or more of r²SCAN's highest filled level. \"HSE06, relaxed\" is no single point, but has each structure converged again in HSE06. At each charge DFT relaxed starting structures about the site, and for a full shell that stayed there a learned potential proposed more. The lowest form at the site was taken, which needn't be the lowest in the cell. Where hops were searched, it then settled, step by step, into any lower minimum that it reaches with its electrons kept, either over less than 0.2 eV or, if that minimum is no hop away, by a way no higher than its lowest hop. Values are for the settled form unless they say otherwise. No search was made for single electrons on one or two Ti ions, which r²SCAN may not hold. A vacancy lies at that O site of the perfect film which is left over when all O are matched to those by the least movement, so it can move while trapped electrons stay on some of the same metals. An ionised one often settles at another site, and its main level then includes that move. Annealing, which wasn't done, would let an ionised one find lower sites and the glass close up further about it, and so raise its levels. Where no other start held two electrons, some moved metals or an O by 1 to 3 Å to make room for them, and how fast such a form arises is unknown. A formation energy has the Fermi level at the conduction edge, counts O from ½O₂ and H from ½H₂ at rest, and has Kumagai and Oba's correction for a charge's images. A level (q/q′) is the Fermi level at which those charges tie. Levels are counted from the same method's conduction edge in the perfect cell, with its atoms at rest, so a negative one is in the gap and a positive one in the band. That edge is at Γ, from a 2×2×2 mesh. Electrons that spread over more than a quarter of the atoms are the band's, and give no value. Atoms' shares and charges, lengths and harmonic wavenumbers are r²SCAN's. A free energy adds the ideal gas and three modes for each atom that comes or goes, and no other change in the film's vibrations or edges. To see whether the glass itself had relaxed, each full shell's form was undone, with any missing O put back in the best of up to 25 holes. A form one hop away wasn't, and may include such a gain. It's the end of one of the lowest few hops, and others may end lower. A metal counts as bonded to O and to H within 2.65 and 2.45 Å for In and 2.55 and 2.3 Å for Ti. A bond to O is broken or made if it passes that by 0.15 Å on both sides. Coordinates are in Å from the O, the vacant site, the H or the middle of two H.", "film's_making": "The film is modelled by 6 cubic and periodic cells of 155 atoms, with no surface and no hydrogen of their own. They're fully oxidised (In at +3, Ti at +4), so no cation dopes them, and they have no carriers. A learned potential cooled each from a melt, at 30 K/ps from 1,900 to 700 K, at no pressure. Its cations began mixed at random, and cells so small can't show whether they would separate. 1 more of this film's cells was dropped for beginning to crystallise. r²SCAN relaxed the cells to zero pressure, though a cube keeps a shear stress, mostly of 1 to 2 GPa, and aged them: it put a vacancy (neutral, and +2) or a proton at each O, or a hydride beside each metal atom, relaxed, undid that and relaxed again, and kept forms that were over 0.04 eV lower with no O–O or metal–metal bond. A wider search can still find lower ones. A sputtered or ALD film isn't made so, and its structure may differ.", "known_errors": "A random sample of defects was repeated, across some tens of amorphous oxides of In or Sn with various other cations. At the same structures, 34 r²SCAN levels differed in VASP by 0.03 eV, and 70 formation energies by 0.05 (root mean squares; 2 and 4% of the gap). From each method's conduction edge, 136 levels lay on average 0.53 eV higher in r²SCAN than in the RPA with G₀W₀'s edge, and 0.38 higher in HSE06 (20 and 14% of G₀W₀'s gap). DD-PBE0's and HISS's differed from the RPA's by 2 and 4% of it (root mean squares), though their gaps are 19 and 23% wider. None of those was a one-electron level, or that of a hydroxyl's own search. The following tests are of the same methods in amorphous In–Ga–Zn oxides, and not in this film. At 34 sites r²SCAN's search was repeated with twice the effort and another seed. Of their 60 forms, 49 kept their energy within 0.05 eV. Seven came out lower, by up to 0.4 eV (about 30% of r²SCAN's gap), and four higher, by up to 0.75. Forms in five compositions were relaxed again in cells eight times as large, in r²SCAN at the lower cutoff and with no new search. Some bare vacancies then gave their electrons to the band, and fell by 0.4 to 1.5 eV (30% of r²SCAN's gap or more), so the small cell can hold forms that a film wouldn't. They were all three neutral ones whose filled level lay within 0.3 eV of the conduction edge, three of 13 from there to 0.7, and seven of nine at +1 within 0.6, but none of 13 deeper forms. With electrons kept at the defect, 39 levels moved by 0.05 eV (root mean square; 4% of that gap), and 81 formation energies by 0.06, but 20 others, in which more than five atoms move over 0.5 Å, by 0.18 (15%). Where the ionised vacancy barely stays at its site, how far it settles depends on the search. ", "lab_check": "Nothing that this method gives for defects in this film has been checked against measurements. Against six measured amorphous oxides with Sn or Mg, HSE06's gaps were on average 31% too narrow, and HISS's and DD-PBE0's 12 and 15% off (root mean squares). What follows is of the same method in oxides of In, Ga and Zn alone. We found no measured thermodynamic level or formation energy of this defect in an amorphous film, so those and their trends with composition are unchecked. In crystalline ZnO, each method makes the vacancy deep, with no stable +1 charge, as is observed. Its filled level's depth there was 32% (1.0 eV) less than its absorption peak's energy in HSE06, which misses our bar of 0.8 eV, and 9 to 11% less in DD-PBE0 and HISS. With no bar set, 53 neutral vacancies' filled levels in amorphous InGaZnO₄ were compared with the mean optical depths of states in two sorts of transistor, which were put down to vacancies only by comparison with DFT. On average HSE06's were 17 and 31% too shallow, DD-PBE0's 36 and 13% too deep, and HISS's within 15%. HSE06's gap of amorphous InGaZnO₄ is 21% under measured ones, and DD-PBE0's and HISS's are 8 to 9% over.", "cell": {"atoms": "In50 Ti10 O95", "side_Å": 12.73, "film's_density_g/cm³": 6.37}, "site": "cell 2, site 141 (In4), an O that was chosen at random, apart from its cell's others", "that_O_in_the_perfect_film": {"its_metals_(and_how_many_O_each_has)": "In at 2.12 Å (6 O), In at 2.22 Å (6 O), In at 2.23 Å (6 O), In at 2.29 Å (5 O)", "Bader_charge_e": -1.29, "electron's_potential_energy_over_the_mean_at_O_eV": 0.15, "atoms_within_3.5_Å_xyz": "O 0.00 0.00 0.00; In 0.88 1.92 0.11; In 0.42 -0.25 -2.17; In 1.68 -1.27 0.74; In -2.17 0.48 0.53; O -2.23 -1.52 0.24; O 1.69 -1.72 -1.37; O -1.39 2.29 0.81; O 2.71 0.73 0.14; O 1.54 1.62 -2.15; O 0.97 2.11 2.15; O -1.17 1.23 -2.68; O -0.90 -1.93 -2.57"}, "cell's_gap_eV": {"r²SCAN": 1.69, "HSE06": 2.64, "DD-PBE0": 3.26, "HISS": 3.56, "HSE06, relaxed": 2.69}, "calculated_static_permittivity_in_the_correction": 18.1, "charges": [{"charge": "+2", "starting_structures": "24, of which 2 went to another place or bonding", "film's_change": {"furthest_move": "In by 0.88 Å", "move_over_0.5_Å": "1 In and 2 O", "bonds_broken": "2 In–O and 1 Ti–O", "bonds_made": "2 In–O and 1 Ti–O"}, "atoms_within_3.5_Å_xyz": "In 0.89 1.95 0.12; O -1.94 -1.08 0.29; O -1.26 2.07 0.69; O 1.56 -1.54 -1.28; In 0.48 -0.27 -2.52; O 2.57 0.61 0.26; In 2.08 -1.52 0.75; O 1.48 1.59 -2.03; O -1.15 1.17 -2.63; In -2.84 0.79 0.99; O 1.01 2.08 2.15; O 1.18 -1.57 2.83; Ti -1.99 -2.36 1.63", "formation_energy_eV": {"r²SCAN": 2.57, "HSE06": 2.62, "DD-PBE0": 3.2, "HISS": 3.54}, "of_which_the_images'_correction_in_r²SCAN_eV": 0.3, "a_lower_form_one_hop_away": {"hop": "the vacancy moves", "barrier_in_r²SCAN_eV": 0.69, "formation_energy_eV": {"r²SCAN": 2.27, "HSE06": 2.3, "DD-PBE0": 2.89, "HISS": 3.25, "HSE06, relaxed": 2.35}}}, {"charge": "+1", "starting_structures": "5, of which 5 gave electrons to the conduction band", "no_form": "r²SCAN found none here, and the hybrids weren't tried."}, {"charge": "0", "starting_structures": "35, of which 10 gave electrons to the conduction band", "trapped_electrons": {"of_the_highest_filled_level": "In with 4 O has 23% (and gains 0.65 e), In with 5 O has 13% (and gains 0.36 e)", "closest_of_those_metals": "In–In at 2.78 Å, against 3.19 in the perfect film"}, "film's_change": {"furthest_move": "In by 0.84 Å", "move_over_0.5_Å": "2 In and 1 O", "bonds_broken": "1 In–O", "bonds_made": "2 In–O and 1 Ti–O"}, "atoms_within_3.5_Å_xyz": "In 0.57 1.56 0.07; In 0.46 -0.11 -2.15; O -1.98 -1.14 0.40; O -1.48 2.17 0.77; O 1.60 -1.76 -1.40; O 2.77 0.47 0.06; In 2.33 -1.62 0.60; O 0.93 2.05 2.04; In -2.89 0.74 0.88; O -0.95 -1.77 -2.53; O -1.17 1.37 -2.78", "trapped_electrons'_Kohn–Sham_level_eV": {"r²SCAN": -0.42, "HSE06": -0.87, "DD-PBE0": -1.46, "HISS": -1.24, "HSE06, relaxed": -1.04}, "formation_energy_eV": {"r²SCAN": 3.08, "HSE06": 2.87, "DD-PBE0": 2.87, "HISS": 3.39, "HSE06, relaxed": 2.82}}], "level_(+2/0)_from_the_conduction_edge_eV": {"r²SCAN": 0.26, "HSE06": 0.13, "DD-PBE0": -0.16, "HISS": -0.07}, "that_level_with_the_lower_forms_one_hop_away_eV": {"r²SCAN": 0.41, "HSE06": 0.28, "DD-PBE0": -0.01, "HISS": 0.07, "HSE06, relaxed": 0.23}, "stable_charge_at_the_conduction_edge,_before_any_hop": {"r²SCAN": "+2", "HSE06": "+2", "DD-PBE0": "0", "HISS": "0"}, "those_methods_agree_on_it": false, "notes": ["At charge +2, relaxing in HSE06 led to another structure, with a move of 0.5 Å, so that has no value.", "At charge 0, r²SCAN's search found a way under 0.2 eV high on which it gives electrons to the conduction band.", "In HISS, the other charge is the stable one after that hop."], "note_on_the_runs": "A run of rough relaxations has up to four, with the time of all and the steps of the longest.", "run_times": ["rough r²SCAN relaxations of a search, in our DFT code, 24 runs (154 to 155 atoms): 59 to 1,656 s each on 4 vCPUs (AMD EPYC, Intel Xeon).", "relaxations with a learned potential, and not DFT, 2 runs (154 atoms): 7 to 8 s each on one shared H100.", "r²SCAN relaxation and single point, in our DFT code, 5 runs (154 to 155 atoms): 262 to 1,069 s each on 8 vCPUs (AMD EPYC, Intel Xeon).", "single points in HSE06, DD-PBE0, HISS, with the search for lower states, in our DFT code, 3 runs (154 to 155 atoms): 41 to 45 s each on one H100.", "HSE06 relaxation and single point, in our DFT code, 3 runs (154 to 155 atoms): 22 to 26 s each on one H100.", "the molecule O₂ in each method, in our DFT code (2 atoms): 331 s on 8 vCPUs (AMD EPYC 9755).", "r²SCAN force constants by finite differences, in our DFT code (155 atoms): 330 s on 8 vCPUs (Intel Xeon).", "single points in r²SCAN, HSE06, DD-PBE0, HISS, with the search for lower states, in our DFT code (155 atoms): 115 s on one H100.", "single points in HSE06, with the search for lower states, in our DFT code (155 atoms): 35 s on one H100."]}